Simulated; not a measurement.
{"formula": "Y3Al5O12", "space_group": "Ia-3d", "property": "the elastic constants, and the bulk, shear and Young's moduli, in HSE06+D3", "method": {"name": "small strains in HSE06, starting from the crystal as relaxed in HSE06+D3", "program": "dft", "run_in": "HSE06+D3", "as_run": ["The DFT code strained the relaxed crystal in HSE06+D3. Its stresses are corrected for a coarse k-mesh by runs of r²SCAN+rVV10."], "in_general": "The crystal is relaxed in HSE06, with D3 dispersion if its ground state is in HSE06+D3 or has layers, chains or molecules, and strained slightly along each independent direction, in its magnetic order. Each cell's atoms are relaxed on a coarse k-mesh, and r²SCAN's change of stress on a fine one corrects for that, except in magnetic, correlated or nearly gapless insulators. The moduli are Hill's means at 0 K. The DFT code relaxes the crystal and each strained cell's atoms, and gives the stresses. Our own scripts combine them and fit the constants."}, "notes": ["The DFT code strained the relaxed crystal in HSE06+D3. Its stresses are corrected for a coarse k-mesh by runs of r²SCAN+rVV10."], "values": {"bulk_modulus_in_HSE06+D3_in_GPa": 196, "shear_modulus_in_HSE06+D3_in_GPa": 117, "Young's_modulus_in_HSE06+D3_in_GPa": 294}, "structure": {"cell": {"a": 11.905}, "sites": [["Y", "24c", 0.125, 0, 0.25], ["Al", "16a", 0, 0, 0], ["Al", "24d", 0.375, 0, 0.25], ["O", "96h", 0.0306, 0.0511, 0.6489]], "relaxed_in": "HSE06+D3", "starting_structure": "a measured one from the Crystallography Open Database"}, "notes_on_the_results": {"notes": ["Elastic constants in GPa (atoms relaxed under strains of about 1%): C₁₁ = 351, C₁₂ = 118, C₄₄ = 118.", "A polycrystal, by Hill's mean: bulk modulus 196 GPa, shear modulus 117 GPa, Young's modulus 294 GPa, Poisson's ratio 0.25.", "Held at HSE06+D3's lattice and not its own, and with its atoms relaxed, r²SCAN+rVV10 gives a bulk modulus of 208 GPa and a shear modulus of 118 GPa."]}, "run_times": {"this_calculation": ["r²SCAN+rVV10 relaxation in a fixed cell for the elastic constants, 3 runs (80 atoms, 3×3×3 k-mesh): from 34 s (3 steps) to 91 s (5 steps) on 16 vCPUs, summing to 3.4 min.", "HSE06+D3 relaxation in a fixed cell for the elastic constants, 2 runs (80 atoms, 2 k-points, 3 steps): 18 to 22 s each on 16 vCPUs (AMD EPYC).", "r²SCAN+rVV10 single point for the elastic constants, 2 runs (80 atoms, 2 k-points): 12 s each on 4 vCPUs (AMD EPYC).", "r²SCAN+rVV10 single point for the elastic constants, 2 runs (80 atoms, 3×3×3 k-mesh): 11 to 28 s each on 16 vCPUs.", "Together these used 77 vCPU-minutes."]}}